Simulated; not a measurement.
{"material": "P2₁/c La₂SiO₅(100) on Im-3m Ta(100)", "what": "A dielectric film's permittivity, and the inverse capacitance of its ideal interface, calculated in r²SCAN+rVV10", "check_against_measurements": "The interface capacitance from this method failed its check against measurements, so it is only an ideal, abrupt interface's and shouldn't be taken for a real device's. On six measured capacitors it did worse than guessing, being about 60 m²/F too low for two of amorphous Al₂O₃, for which sapphire stood in, and from 7 too low to 9 too high for the others. The permittivities were far better than guessing, but also missed the bars that were set beforehand: the static one through a few crystals with soft modes, and the electronic one narrowly.", "cell": {"method": "Both lattices are from r²SCAN+rVV10 in VASP, and the electrode is strained to fit the film. This is the pair's smallest fit, whose faces needn't be those that would grow. The learned potential PET-MAD, with D3's dispersion, relaxed 32 placings and chose the endings and how the two lie. r²SCAN+rVV10 in our DFT code then relaxed the stack to 0.01 eV/Å, within any symmetry that it nearly had, and with the electrode's last 3 Å held where that potential left it. The DFT runs have no spin. It wasn't searched for unstable modes, and nothing tests whether the two would react.", "film": {"bulk_lattice_lengths_A": [9.279, 7.502, 7.012], "atoms": 96, "thickness_between_outer_atoms_A": 24.5, "plane_at_the_interface_before_relaxing": "4 O and 2 La"}, "electrode": {"bulk_lattice_lengths_A": [3.294, 3.294, 3.294], "atoms": 30, "thickness_between_outer_atoms_A": 8.2, "plane_at_the_interface_before_relaxing": "5 Ta", "strain_in_the_plane": "+1.8% and −4.8%"}, "shortest_distance_across": "2.08 Å, from the electrode's Ta to the film's O"}, "definitions": "The permittivity is along the film's normal. For a film of thickness t, 1/C per area is t/(ε ε₀) plus this one interface's inverse capacitance, and a capacitor's other interface adds its own. t counts from where the film would begin if all its atoms had the density of its middle, and each Å by which that plane is moved into the film adds 11.29/ε m²/F. A negative value only means that the film acts thinner than t. The added oxide thickness is the same quantity in Å of SiO₂. The electrode's imperfect screening is included. A small part of that, the Fermi level's rise within its bands, was worked out from its levels outside the program. Here t counts from 1.21 Å above the electrode's highest atom. Our DFT code's own output counts t from the input's dielectric_boundary, midway between the two sides, and lacks that small part, so it prints another value.", "with_relaxed_ions": {"method": "r²SCAN+rVV10, on 4×4 k-points with 0.15 eV of Gaussian smearing. A charged sheet over the film draws in 3×10¹² holes per cm², and the values come from a straight line through the potential's change in the film. The ions relax in its field, at 0 K, with the film free along its normal and in shear but clamped in its plane. Constant forces cancel those that the first relaxation left. Electrons were tried first, with frozen ions, and gave no value.", "program": "Our DFT code (PAW, 500 eV)", "known_error": "The permittivity was a median of 4% from measurements at room temperature, on 39 crystals, but four of the five measured above 30 came out 18 to 110% too high. The inverse capacitance failed its check, and in trials on about 40 stacks a thicker film, a tighter relaxation or an electrode's finer k-mesh moved it by up to 0.8 m²/F, but for one that then fell into another structure.", "warnings": ["Some of these results are doubtful; see the notes after them."], "errors_from_the_lines_bend_and_any_leak_alone": {"permittivity": 1.0, "inverse_capacitance_m2_per_F": 0.9}, "static_permittivity": 13.6, "inverse_interface_capacitance_m2_per_F": -1.3, "added_oxide_thickness_A": -0.5, "notes_on_the_results": {"warnings": ["The gate stack's results may be far off because 1.2% of the carriers leaked into the film. Try fewer carriers or a smaller smearing width. If the film atoms closest to the channel are conducting, move dielectric_boundary past them.", "The gate stack's results may be inaccurate because the permittivity varies by 7.9% near the middle of the film. Use a thicker film of one material."]}}, "with_frozen_ions": {"method": "r²SCAN+rVV10, on 4×4 k-points with 0.15 eV of Gaussian smearing. A charged sheet over the film draws in 3×10¹² holes per cm², and the values come from a straight line through the potential's change in the film. The ions are frozen. Electrons were tried first, with frozen ions, and gave no value.", "program": "Our DFT code (PAW, 500 eV)", "known_error": "The permittivity was 5% too high on average, against 36 measured crystals. This inverse capacitance wasn't compared with measurements. A k-mesh twice as fine moved it by up to 0.3 m²/F on ten electrodes. VASP repeated it within 0.5 on five of the six stacks that had a value in both codes.", "warnings": ["Some of these results are doubtful; see the notes after them."], "errors_from_the_lines_bend_and_any_leak_alone": {"permittivity": 0.009, "inverse_capacitance_m2_per_F": 0.1}, "electronic_permittivity": 3.69, "inverse_interface_capacitance_m2_per_F": -3.1, "added_oxide_thickness_A": -1.1, "notes_on_the_results": {"warnings": ["The gate stack's results may be far off because 1.2% of the carriers leaked into the film. Try fewer carriers or a smaller smearing width. If the film atoms closest to the channel are conducting, move dielectric_boundary past them."]}}, "bulk_crystal": {"method": "The dielectric response of the film's bulk crystal in r²SCAN+rVV10, along the film's normal, at 0 K and in a fixed cell", "program": "our DFT code", "known_error": "Against measurements, the electronic value was 5% too high on average (41 crystals). The static one was a median of 5% off (43), but up to 60% too high where a mode is soft, and over three times too high in rutile.", "pressure_at_this_lattice_GPa": 0.1, "static_permittivity": 13.4, "electronic_permittivity": 3.68}, "structure": {"about": "As relaxed above. The first 96 atoms are the film's.", "cell_in_the_plane_A": [[7.012, 0.0], [0.0, 7.502]], "symbols": "O O La La O O Si Si O O O O O O La La La La O O O O O O Si Si O O La La O O O O La La O O Si Si O O O O O O La La La La O O O O O O Si Si O O La La O O O O La La O O Si Si O O O O O O La La La La O O O O O O Si Si O O La La O O Ta Ta Ta Ta Ta Ta Ta Ta Ta Ta Ta Ta Ta Ta Ta Ta Ta Ta Ta Ta Ta Ta Ta Ta Ta Ta Ta Ta Ta Ta", "positions_A": "3.13 2.17 40.71; 6.64 1.79 40.71; 3.03 4.52 40.69; 6.53 6.94 40.69; 5.34 4.29 40.75; 1.83 7.17 40.75; 2.94 0.69 40.11; 6.45 3.27 40.11; 0.76 4.28 40.07; 4.26 7.18 40.07; 2.69 0.93 38.47; 6.19 3.03 38.47; 3.07 4.75 38.44; 6.57 6.71 38.44; 0.74 4.79 37.59; 4.24 6.67 37.59; 3.97 2.85 37.31; 0.46 1.11 37.32; 1.70 2.93 36.45; 5.21 1.03 36.45; 1.96 6.59 36.38; 5.47 4.88 36.37; 4.07 3.32 34.86; 0.57 0.64 34.86; 1.77 7.02 34.81; 5.28 4.45 34.81; 6.54 3.57 34.24; 3.04 0.39 34.24; 1.87 2.71 34.00; 5.37 1.25 34.00; 1.54 5.76 33.83; 5.05 5.70 33.83; 0.21 1.96 32.22; 3.71 1.99 32.21; 6.90 5.01 32.05; 3.39 6.45 32.06; 2.22 4.13 31.84; 5.73 7.33 31.82; -0.02 0.69 31.25; 3.48 3.26 31.26; 4.70 4.37 31.21; 1.19 7.08 31.20; 6.80 1.11 29.68; 3.28 2.86 29.68; 0.05 4.80 29.62; 3.55 6.65 29.63; 4.79 4.78 28.74; 1.29 6.67 28.73; 1.00 2.93 28.50; 4.50 1.03 28.53; 5.74 2.90 27.63; 2.24 1.06 27.62; 5.99 6.61 27.60; 2.51 4.84 27.56; 1.09 3.35 26.01; 4.59 0.61 26.05; 5.80 7.00 26.02; 2.33 4.45 25.98; 3.57 3.55 25.40; 0.06 0.35 25.46; 5.89 2.68 25.22; 2.40 1.24 25.18; 5.57 5.71 25.09; 2.15 5.74 25.03; 4.26 1.90 23.41; 0.73 1.92 23.39; 3.95 4.98 23.21; 0.41 6.39 23.30; 6.27 4.10 23.12; 2.72 7.33 22.86; 4.08 0.64 22.44; 0.50 3.24 22.50; 1.75 4.31 22.47; 5.24 6.99 22.47; 4.02 1.05 20.85; 0.26 2.88 20.93; 4.14 4.80 20.73; 0.47 6.53 20.90; 1.79 4.72 19.94; 5.38 6.65 19.80; 5.10 2.89 19.67; 1.61 0.96 20.08; 2.71 2.78 18.93; 6.58 1.04 18.96; 2.41 6.61 18.67; 6.68 4.79 18.64; 5.19 3.32 17.26; 1.90 0.40 16.37; 2.97 6.89 17.15; 6.42 4.40 17.05; 0.56 3.45 16.35; 4.32 0.24 17.49; 2.98 2.83 16.52; 6.42 0.99 16.59; 3.11 5.46 16.34; 6.24 5.80 16.24; 1.20 5.59 6.00; 1.90 0.33 7.49; 1.20 5.58 9.16; 1.89 0.35 10.88; 1.16 5.60 12.56; 2.02 0.34 14.19; 2.60 2.59 6.00; 3.31 4.83 7.49; 2.61 2.59 9.16; 3.30 4.82 10.89; 2.62 2.64 12.66; 3.24 5.14 14.23; 5.41 4.09 6.00; 6.11 6.33 7.49; 5.41 4.08 9.16; 6.12 6.32 10.88; 5.36 4.06 12.61; 6.03 6.21 14.21; 6.81 1.08 6.00; 0.50 3.33 7.49; 6.82 1.09 9.16; 0.51 3.33 10.94; 6.90 1.06 12.59; 0.46 3.40 14.13; 4.01 7.09 6.00; 4.71 1.83 7.49; 4.01 7.09 9.15; 4.71 1.85 10.91; 4.00 7.05 12.45; 4.76 1.51 14.00"}, "run_times": ["structure search with the learned potential PET-MAD and D3 (126 atoms): 259 s on 16 vCPUs (Intel Xeon).", "r²SCAN+rVV10 relaxation of the stack in our DFT code (126 atoms): 1,142 s on 16 vCPUs (AMD EPYC).", "r²SCAN+rVV10 gating of the stack with frozen ions in our DFT code, 2 runs (126 atoms): 605 to 837 s each on 32 vCPUs (AMD EPYC).", "r²SCAN+rVV10 gating of the stack with relaxed ions in our DFT code (126 atoms): 4,051 s on 60 vCPUs (Intel Xeon).", "r²SCAN+rVV10 dielectric response of the bulk crystal in our DFT code (32 atoms): 319 s on 16 vCPUs (AMD EPYC)."]}